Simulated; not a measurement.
{"formula": "SrSnSi", "space_group": "C2/m", "property": "Bader charges", "method": {"name": "r²SCAN, with Bader's analysis of the density", "program": "our DFT code", "known_error": "In our tests on over 100 crystals, our DFT code's and VASP's mean charges of an element differed by 0.01 e in the median, and by about 0.3 e at most, in perchlorates, where our DFT code's match a calculation with all the electrons."}, "notes": ["A Bader charge is not an oxidation state: in a salt it's usually smaller, and in an alloy it also counts how the atoms share the space.", "Our own script averages the atoms' charges, and gives any maximum of the density on a bond between two like atoms of a non-metal or metalloid to those atoms.", "Electrons between the atoms, as in an electride, count as an atom's unless the density has a maximum there.", "The values leave out spin–orbit coupling."], "values": {"mean_charges_e": {"Sr": 1.36, "Sn": -0.49, "Si": -0.87}, "mean_basin_volumes_Å3": {"Sr": 21.1, "Sn": 37.2, "Si": 28.5}}, "structure": {"cell": {"a": 12.138, "b": 4.201, "c": 6.866, "beta": 97.96}, "sites": [["Sr", "4i", 0.1733, 0, 0.2094], ["Sn", "4i", 0.0947, 0, 0.6646], ["Si", "4i", 0.4299, 0, 0.1062]], "relaxed_in": "r²SCAN", "starting_structure": "a calculated one from the Alexandria database"}, "ground_state": {"method": "r²SCAN", "program": "our DFT code", "energy_above_hull_meV_per_atom": 56, "magnetic_order": "none"}, "run_times": {"this_property": ["Our DFT code, r²SCAN single point with Bader charges (6 atoms, 560 k-points): 25 s on 4 vCPUs (AMD EPYC)."]}}